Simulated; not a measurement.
{"material": "amorphous SiO₂/largely crystalline HfO₂ with an oxide layer of 75% Sr and 25% Nb", "family": "dipole layers between amorphous silica and largely crystalline hafnia", "design": {"dopant": "Nb", "codopant": "Sr", "share": 75}, "added_cations_1e14_per_cm2": {"Nb": 1.81, "Sr": 5.44}, "method": "Learned potentials made this structure. NEP89 quenched the two films, and PET-MAD relaxed them, and then, with every mass set to 25 u, melted the middle of the stack at 5000 K, held it at 3200 K for 4.5 ps, cooled it to 1400 K in 9 ps and then to 100 K, and relaxed it. r²SCAN at 500 eV (PAW, Γ point, dipole correction) then relaxed it for up to 12 steps, towards 0.12 eV/Å. Atoms tagged 0 stayed where the potentials put them, and those tagged 2 moved as one body. The undoped stacks' and crystalline oxides' values were calculated beforehand in the DFT code, with the same PAW files. A threshold shift is the vacuum step of a blank, which is the same stack with a layer of HfO₂, less this stack's.", "check_against_measurements": "This method missed its check: for six elements, differences between mean shifts were 0.32 V off, where 0.25 was allowed and predicting no change gives 0.44. That supports a large change's direction, and not its size. The other quantities are unchecked. No measured shift was compared for Nb. Measured with Sr alone, in other stacks: the most negative of five caps of unknown dose (Kirsch et al., Applied Physics Letters, 2008), whose shifts were 0.25 to 0.6 V in size (Sivasubramani et al., VLSI Symposium 2007).", "limits": "There is no silicon channel, gate metal or fixed charge, and the layer was put at the interface by hand. The potentials have no explicit long-range electrostatics. PET-MAD's energies favour large dipoles more than r²SCAN's do, so it probably exaggerates differences between layers. The slab's free faces can set its gap. The melt's height is fixed by an assumed volume for each oxide, which the added thickness mostly repeats.", "note": "This is one small glass. Its step scatters from glass to glass by 0.6 to 1.2 V, depending on the layer, so only the mean of many is a prediction. A state's shares are as the DFT code divides it among the atoms, and another division would give other shares.", "zero_of_the_shifts": "The blank only adds HfO₂ to HfO₂, which should shift nothing, yet its vacuum step lies 0.26 ± 0.05 V from that of the stack with no layer, for an unknown cause. So the zero of these shifts is unsure by about that much, and those from the blank were mostly more negative than the measured ones.", "threshold_shift_of_all_cells_V": {"mean": -0.974, "standard_error": 0.083, "cells": 128, "mean_from_the_stack_with_no_layer": -0.709}, "r2SCAN": {"vacuum_step_hafnia_less_silica_eV": 0.215, "slab_gap_eV": 3.518, "highest_filled_state_shares": {"O": 0.95, "Si": 0.0, "Hf": 0.05, "Nb": 0.0, "Sr": 0.0}, "lowest_empty_state_shares": {"O": 0.32, "Si": 0.01, "Hf": 0.06, "Nb": 0.61, "Sr": 0.01}, "threshold_shift_V": -1.799, "largest_force_left_eV_per_angstrom": 0.11, "dopants": {"Nb": {"effective_coordination_number": 4.62, "oxygen_bond_angstrom": 1.938, "share_of_its_oxygens_on_Si": 0.36, "share_of_its_oxygens_on_Hf": 0.64}, "Sr": {"effective_coordination_number": 4.77, "oxygen_bond_angstrom": 2.529, "share_of_its_oxygens_on_Si": 0.55, "share_of_its_oxygens_on_Hf": 0.5}}, "Si_O_Si_bridges": 41, "oxygens_on_one_Si": 14, "O_O_bonds": 0}, "structure_from_the_learned_potentials": {"cell_angstrom": [10.5, 10.5, 29.0], "elements": "O O Si O O O O Si O O O Si O O O Si O Si Si O O O O O O O Si O Si Si O O O Si O O Si O Si O Si O O O O Si O O Si O Si O O O O Si O O Si O O Si Si O O Si Si O Si Si O O O Hf O Hf O Hf Hf Hf Hf Hf O O O O O Hf O O O O O O O Hf O Hf O Hf O Hf O O Hf O Hf O Hf O O O Hf O O O O Hf O O O O O Hf O Hf Hf O O O Hf O Hf O O O O Hf O Hf O O O O Nb Sr O Sr Sr Nb O O Sr O O O O O O O Sr Sr O", "tags": "0111011001111001111101001101100101010000011001100000110001111011000011011112221212222212111212112221222111221211112221221212112112111111222221211111111111111111111", "positions_angstrom": [[8.967, 6.445, 8.173], [7.677, 10.452, 13.214], [2.033, 4.745, 11.833], [4.785, 6.772, 9.813], [9.405, 0.626, 8.059], [8.386, 6.179, 12.582], [9.303, 5.092, 10.344], [9.169, 3.607, 6.304], [5.308, 5.463, 5.345], [5.207, 2.658, 10.787], [0.146, 7.095, 14.482], [10.253, 8.197, 15.583], [3.969, 8.485, 11.755], [7.286, 8.563, 7.937], [1.901, 3.538, 7.586], [5.951, 0.462, 16.103], [8.778, 0.304, 10.758], [2.074, 4.364, 8.962], [9.81, 10.466, 9.485], [2.844, 9.416, 9.664], [4.008, 9.13, 7.426], [3.68, 4.636, 9.055], [6.119, 5.39, 7.778], [0.86, 5.498, 8.846], [1.559, 9.549, 12.171], [6.149, 0.23, 11.078], [3.455, 10.267, 8.421], [6.821, 4.723, 10.86], [2.859, 9.654, 11.278], [6.698, 5.622, 6.226], [3.082, 10.198, 5.264], [0.682, 0.548, 9.945], [2.336, 0.606, 7.597], [7.568, 0.665, 11.771], [7.866, 4.524, 5.879], [3.796, 2.549, 16.335], [9.377, 0.523, 6.432], [7.292, 7.122, 5.87], [1.704, 3.716, 5.983], [3.676, 7.601, 5.13], [1.979, 0.696, 6.002], [7.217, 4.353, 16.165], [6.848, 1.667, 15.364], [3.804, 6.419, 7.31], [4.608, 0.813, 8.944], [4.61, 4.87, 13.369], [1.821, 3.752, 10.496], [8.884, 2.026, 5.98], [8.414, 7.812, 8.847], [9.402, 3.874, 7.889], [4.685, 5.792, 8.501], [0.396, 0.261, 5.855], [2.544, 6.258, 11.298], [3.276, 4.178, 12.725], [2.661, 4.949, 5.42], [9.754, 5.168, 8.794], [0.123, 4.007, 5.622], [0.712, 4.849, 12.673], [6.378, 3.388, 11.649], [4.903, 6.247, 12.477], [7.746, 7.229, 10.244], [7.172, 8.71, 6.303], [8.01, 5.827, 11.085], [3.58, 0.644, 11.429], [8.358, 9.813, 5.934], [4.127, 9.036, 5.809], [3.829, 6.07, 5.727], [2.122, 2.226, 5.426], [4.061, 6.936, 11.258], [4.884, 1.097, 10.532], [5.762, 9.239, 5.637], [9.621, 8.816, 9.296], [6.611, 7.295, 15.872], [5.557, 5.366, 19.773], [0.404, 9.573, 20.106], [3.907, 9.395, 22.335], [0.406, 5.514, 23.815], [2.154, 1.559, 23.439], [3.787, 8.267, 18.587], [7.403, 4.151, 22.345], [7.465, 8.218, 17.606], [2.156, 6.811, 23.443], [9.145, 5.562, 21.864], [7.407, 7.959, 23.87], [9.143, 0.311, 21.852], [0.405, 7.957, 23.866], [3.979, 6.838, 17.136], [0.405, 4.148, 22.341], [7.358, 9.687, 20.271], [9.163, 7.569, 16.609], [0.141, 1.616, 19.484], [5.658, 8.281, 22.054], [9.858, 9.693, 15.003], [2.154, 5.56, 21.86], [2.535, 9.857, 18.12], [0.066, 8.076, 18.474], [7.403, 2.706, 23.868], [7.405, 9.397, 22.335], [9.152, 3.035, 22.052], [9.167, 5.357, 19.677], [9.154, 8.281, 22.051], [0.404, 9.396, 22.337], [7.4, 0.264, 23.81], [9.031, 1.668, 16.658], [5.702, 5.71, 16.524], [5.663, 9.177, 18.267], [9.151, 1.56, 23.438], [5.653, 3.034, 22.054], [2.017, 0.536, 19.624], [5.656, 5.563, 21.862], [9.08, 9.596, 18.17], [7.474, 1.602, 19.27], [7.427, 2.75, 17.384], [0.353, 5.903, 18.373], [3.906, 0.261, 23.808], [2.157, 3.032, 22.049], [0.405, 2.704, 23.861], [9.06, 0.385, 19.705], [5.652, 0.312, 21.85], [3.906, 7.956, 23.866], [7.369, 4.581, 20.27], [2.155, 8.282, 22.051], [6.464, 6.498, 18.329], [5.657, 6.81, 23.448], [9.619, 1.857, 13.933], [0.481, 3.415, 18.03], [5.653, 1.557, 23.438], [0.483, 4.39, 20.233], [3.852, 4.27, 20.223], [0.397, 0.264, 23.808], [5.737, 0.261, 19.598], [8.962, 3.831, 18.314], [2.207, 5.658, 19.751], [5.445, 4.052, 18.093], [3.97, 9.633, 20.245], [4.103, 6.764, 19.919], [7.402, 5.514, 23.826], [9.154, 6.812, 23.447], [3.902, 2.704, 23.868], [3.905, 4.148, 22.342], [2.152, 0.309, 21.855], [5.838, 3.851, 13.107], [3.905, 5.514, 23.817], [1.961, 1.919, 17.998], [3.78, 2.908, 18.072], [9.283, 4.716, 14.546], [2.451, 4.397, 18.108], [2.395, 0.422, 16.045], [2.003, 5.855, 16.027], [8.676, 0.76, 15.018], [4.693, 10.319, 15.355], [7.569, 2.312, 11.876], [6.018, 8.639, 13.99], [7.189, 9.843, 16.092], [1.904, 7.575, 19.246], [8.808, 7.255, 19.212], [4.427, 5.307, 14.887], [0.466, 3.914, 16.18], [1.017, 8.388, 16.599], [5.756, 1.232, 17.551], [0.14, 7.409, 12.148], [0.681, 1.62, 11.916], [3.976, 1.566, 19.478]]}, "structure_after_r2SCAN": {"cell_angstrom": [10.5, 10.5, 29.0], "elements": "O O Si O O O O Si O O O Si O O O Si O Si Si O O O O O O O Si O Si Si O O O Si O O Si O Si O Si O O O O Si O O Si O Si O O O O Si O O Si O O Si Si O O Si Si O Si Si O O O Hf O Hf O Hf Hf Hf Hf Hf O O O O O Hf O O O O O O O Hf O Hf O Hf O Hf O O Hf O Hf O Hf O O O Hf O O O O Hf O O O O O Hf O Hf Hf O O O Hf O Hf O O O O Hf O Hf O O O O Nb Sr O Sr Sr Nb O O Sr O O O O O O O Sr Sr O", "tags": "0111011001111001111101001101100101010000011001100000110001111011000011011112221212222212111212112221222111221211112221221212112112111111222221211111111111111111111", "positions_angstrom": [[8.967, 6.445, 8.173], [7.818, 10.491, 13.106], [2.07, 4.758, 11.775], [4.83, 6.797, 9.77], [9.405, 0.626, 8.059], [8.388, 6.269, 12.554], [9.307, 5.124, 10.34], [9.169, 3.607, 6.304], [5.308, 5.463, 5.345], [5.27, 2.665, 10.684], [0.403, 7.116, 14.234], [10.494, 8.209, 15.332], [4.069, 8.458, 11.743], [7.286, 8.563, 7.937], [1.901, 3.538, 7.586], [6.202, 0.472, 15.871], [8.85, 0.287, 10.684], [2.08, 4.369, 8.954], [9.873, 10.439, 9.449], [2.91, 9.397, 9.676], [4.008, 9.13, 7.426], [3.685, 4.64, 9.044], [6.119, 5.39, 7.778], [0.86, 5.498, 8.846], [1.678, 9.564, 12.181], [6.239, 0.242, 11.012], [3.455, 10.267, 8.421], [6.842, 4.761, 10.807], [2.975, 9.636, 11.286], [6.698, 5.622, 6.226], [3.082, 10.198, 5.264], [0.763, 0.477, 9.895], [2.336, 0.606, 7.597], [7.664, 0.702, 11.683], [7.866, 4.524, 5.879], [4.037, 2.466, 15.982], [9.377, 0.523, 6.432], [7.292, 7.122, 5.87], [1.704, 3.716, 5.983], [3.676, 7.601, 5.13], [1.979, 0.696, 6.002], [7.468, 4.378, 15.919], [7.109, 1.705, 15.188], [3.804, 6.419, 7.31], [4.608, 0.813, 8.944], [4.672, 4.797, 13.28], [1.85, 3.731, 10.46], [8.884, 2.026, 5.98], [8.414, 7.812, 8.847], [9.402, 3.874, 7.889], [4.685, 5.792, 8.501], [0.396, 0.261, 5.855], [2.609, 6.252, 11.215], [3.293, 4.159, 12.667], [2.661, 4.949, 5.42], [9.754, 5.168, 8.794], [0.123, 4.007, 5.622], [0.728, 4.915, 12.55], [6.444, 3.384, 11.547], [4.966, 6.174, 12.393], [7.74, 7.264, 10.235], [7.172, 8.71, 6.303], [8.016, 5.865, 11.075], [3.684, 0.63, 11.438], [8.358, 9.813, 5.934], [4.127, 9.036, 5.809], [3.829, 6.07, 5.727], [2.122, 2.226, 5.426], [4.124, 6.918, 11.225], [4.957, 1.097, 10.505], [5.762, 9.239, 5.637], [9.658, 8.789, 9.247], [6.871, 7.301, 15.643], [5.818, 5.31, 19.492], [0.673, 9.541, 19.803], [4.183, 9.354, 22.024], [0.682, 5.473, 23.504], [2.43, 1.518, 23.128], [4.053, 8.241, 18.327], [7.679, 4.11, 22.034], [7.736, 8.213, 17.397], [2.432, 6.77, 23.132], [9.421, 5.52, 21.552], [7.683, 7.918, 23.559], [9.419, 0.27, 21.541], [0.681, 7.916, 23.555], [4.234, 6.86, 16.851], [0.681, 4.107, 22.03], [7.633, 9.642, 19.936], [9.404, 7.541, 16.324], [0.422, 1.588, 19.195], [5.934, 8.24, 21.743], [10.089, 9.696, 14.753], [2.43, 5.519, 21.549], [2.812, 9.828, 17.824], [0.351, 8.059, 18.206], [7.678, 2.665, 23.557], [7.68, 9.356, 22.024], [9.428, 2.994, 21.74], [9.44, 5.332, 19.379], [9.43, 8.24, 21.74], [0.68, 9.355, 22.026], [7.675, 0.223, 23.498], [9.306, 1.679, 16.465], [5.956, 5.728, 16.293], [5.917, 9.173, 17.969], [9.427, 1.52, 23.126], [5.929, 2.994, 21.743], [2.289, 0.503, 19.324], [5.932, 5.522, 21.551], [9.378, 9.584, 17.867], [7.732, 1.578, 18.988], [7.658, 2.787, 17.151], [0.63, 5.892, 18.075], [4.182, 0.22, 23.497], [2.432, 2.991, 21.738], [0.681, 2.663, 23.55], [9.332, 0.373, 19.406], [5.928, 0.271, 21.539], [4.181, 7.915, 23.555], [7.644, 4.528, 19.951], [2.431, 8.24, 21.74], [6.724, 6.484, 18.083], [5.932, 6.769, 23.137], [9.811, 1.867, 13.719], [0.757, 3.375, 17.738], [5.929, 1.516, 23.127], [0.755, 4.35, 19.91], [4.118, 4.226, 19.921], [0.673, 0.223, 23.497], [5.998, 0.233, 19.32], [9.24, 3.832, 18.006], [2.489, 5.61, 19.451], [5.693, 4.019, 17.787], [4.241, 9.606, 19.945], [4.369, 6.712, 19.618], [7.678, 5.473, 23.514], [9.43, 6.771, 23.136], [4.178, 2.663, 23.557], [4.181, 4.107, 22.031], [2.428, 0.268, 21.544], [5.875, 3.762, 13.009], [4.181, 5.473, 23.506], [2.222, 1.864, 17.662], [4.046, 2.823, 17.718], [9.483, 4.821, 14.455], [2.732, 4.344, 17.802], [2.662, 0.333, 15.717], [2.224, 5.877, 15.808], [8.922, 0.776, 14.856], [4.984, 10.315, 15.069], [7.667, 2.345, 11.716], [6.312, 8.607, 13.788], [7.456, 9.878, 15.878], [2.183, 7.542, 18.97], [9.084, 7.236, 18.926], [4.557, 5.231, 14.79], [0.745, 3.896, 15.897], [1.27, 8.396, 16.328], [5.95, 1.245, 17.31], [0.198, 7.444, 11.969], [0.886, 1.581, 11.878], [4.211, 1.542, 19.189]]}, "run_times": ["melt and quench of 2 cells with the learned potential PET-MAD, 64 runs (163 atoms): 3,030 to 8,620 s each on 4 vCPUs (AMD EPYC, Intel Xeon).", "r²SCAN relaxation, 128 runs (163 atoms): 146 to 1,236 s each on 16 vCPUs (AMD EPYC, Intel Xeon).", "HSE06 single point, 4 runs (163 atoms): 432 to 804 s each on 16 vCPUs (AMD EPYC)."]}